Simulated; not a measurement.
{"reaction": "Ba(thd)2 → Ba(thd) + thd", "what": "Loss of thd from bis(2,2,6,6-tetramethyl-3,5-heptanedionato)barium as a radical, in the gas", "ligands": {"thd": "2,2,6,6-tetramethyl-3,5-heptanedionato"}, "about": "Each species is calculated as one uncharged molecule in vacuum, in its lowest form found, whatever its form in a real solid, liquid or vapour. Molecules are chosen to fill series, and some have never been made.", "series": ["Loss of thd from M(thd)2 as a radical, in the gas", "Loss of X from BaX2 as a radical, in the gas"], "method": {"program": "The DFT code, in Gaussian basis sets, with all electrons and scalar relativity (X2C).", "structures": "Shapes, conformers and spins were searched with the learned potential OrbMol-v2. The lowest few of each spin were then relaxed in PBE0-D3(BJ), which also gave the harmonic vibrations. That used x2c-TZVPPall on C and H, and the energies' basis on other atoms.", "energies": "Single points on those structures, each with a search for lower electronic states, in x2c-TZVPPall (quadruple zeta from K on) with added diffuse functions, and with no counterpoise correction. Open shells are unrestricted, and so is a singlet where that lowers it. Each species has the spin that is lowest in ωB97M-V, which is the main method. ωB97M(2) is a double hybrid.", "thermal_terms": "An ideal gas at 1 bar, of rigid rotors with PBE0-D3(BJ)'s unscaled harmonic vibrations. The entropy of modes under about 100 cm⁻¹ is damped by Grimme's formula. Only one conformer counts, so entropies and free energies of floppy molecules are rough. All the methods share these terms, and the spin–orbit shift.", "charges_and_bond_orders": "Intrinsic charges and spin populations come from the DFT code's own form of intrinsic atomic orbitals, and bond orders are Wiberg–Mayer indices in similar orbitals.", "spin_orbit_coupling": "Its shift is that of self-consistent two-component PBE0, in a triple-zeta basis with spin–orbit core potentials on heavy atoms. A light degenerate radical has its first-order lowering instead, and a free F, Cl or Br atom has its hydride's shift plus that lowering (an atom's from the DFT code's built-in PBE atom)."}, "check_against_measurements": "This reaction counts as unchecked, as the check had too few cases like it. On 36 measured main-group bond enthalpies (nearly all to H, halogens or alkyls, and none of them to Ga or In), ωB97M-V is off by a mean of 10 kJ/mol (3.1%), and passes the marks that were set beforehand.", "check_of_the_search": "Of 139 random reactions that were searched again, with 2.5 times the effort and other random starts, 0 of 263 species and 2 of 32 saddles came out over 4 kJ/mol lower. The largest fall in a barrier was 41 kJ/mol (13%). The reaction enthalpies moved by a mean of 0.1 kJ/mol (0.04%). That leaves out 1 whose repeat hadn't ended.", "products_less_reactants": {"enthalpy_at_298_K_kJ_per_mol": {"ωB97M-V": 487.6, "PBE0-D3(BJ)": 468.3, "r²SCAN-D4": 466.3, "ωB97M(2)": 476.4}, "agreement": "The 4 values agree on its sign. They span 21 kJ/mol, or 4% of ωB97M-V's.", "its_parts_kJ_per_mol": {"ωB97M-V electronic energy": 495.4, "spin–orbit shift": 0.0, "PBE0-D3(BJ) zero-point energy": -6.5, "heating to 298 K": -1.3}, "PBE0-D3(BJ)_entropy_at_298_K_J_per_mol_K": 211, "ωB97M-V_Gibbs_energy_at_1_bar_kJ_per_mol": {"298 K": 425, "500 K": 378, "700 K": 331}, "D3(BJ)_dispersion's_part_of_PBE0's_value_kJ_per_mol": 9.5}, "the_broken_bond_in_PBE0-D3(BJ)": {"ligand": "thd", "binds": "by 2 of its 2 possible donor atoms", "distances_Å": {"Ba–O": [2.527, 2.528]}, "sum_of_those_bonds'_orders": 0.25, "ligand's_intrinsic_charge_e": -0.95, "ligand's_Bader_charge_e": -0.86, "electronic_energy_to_part_the_unrelaxed_fragments_kJ_per_mol": 519, "their_relaxation_afterwards_kJ_per_mol": {"the rest": -5, "the ligand": -40}}, "ceilings_on_the_rate": {"method": "A rough ceiling, as no path was searched: the equilibrium constant, times the rate at which the two products would rejoin if every collision of hard spheres 5 Å across did so, and at most kT/h. A barrier to rejoining, a change of spin or the need to line up makes the real rate lower, perhaps by powers of ten. It's the forward rate alone, in the high-pressure limit, so a small molecule at a reactor's pressure can be far slower, and a surface far faster. The rates aren't checked against measurements, and an error of 10 kJ/mol changes one 8-fold at 300 °C. The methods share their entropies, whose error can be tenfold too, and isn't in the spread.", "200 °C": {"log10_of_the_rate_per_s": {"ωB97M-V": -32.9, "PBE0-D3(BJ)": -30.7, "r²SCAN-D4": -30.5, "ωB97M(2)": -31.6}, "spread_across_methods_in_powers_of_ten": 2.4, "in_ωB97M-V": {"set_by": "the products' parting", "ΔH_kJ_per_mol": 486, "log10_of_the_prefactor_of_exp(−ΔH/RT)_per_s": 20.7}}, "300 °C": {"log10_of_the_rate_per_s": {"ωB97M-V": -23.4, "PBE0-D3(BJ)": -21.6, "r²SCAN-D4": -21.5, "ωB97M(2)": -22.4}, "spread_across_methods_in_powers_of_ten": 1.9, "in_ωB97M-V": {"set_by": "the products' parting", "ΔH_kJ_per_mol": 484, "log10_of_the_prefactor_of_exp(−ΔH/RT)_per_s": 20.7}}, "400 °C": {"log10_of_the_rate_per_s": {"ωB97M-V": -16.7, "PBE0-D3(BJ)": -15.2, "r²SCAN-D4": -15.1, "ωB97M(2)": -15.9}, "spread_across_methods_in_powers_of_ten": 1.7, "in_ωB97M-V": {"set_by": "the products' parting", "ΔH_kJ_per_mol": 483, "log10_of_the_prefactor_of_exp(−ΔH/RT)_per_s": 20.7}}}, "species": [{"species": "Ba(thd)2", "name": "bis(2,2,6,6-tetramethyl-3,5-heptanedionato)barium", "formula": "C22H38BaO4", "spin": "singlet", "starts_relaxed": {"by the learned potential": 72, "by DFT, until clearly higher": 3}, "in_PBE0-D3(BJ)": {"bonds_to_the_centre": [{"ligand": "thd", "count": 2, "binds": "by 2 of its 2 possible donor atoms", "distances_Å": {"Ba–O": [2.527, 2.528]}, "sum_of_those_bonds'_orders": 0.25, "ligand's_intrinsic_charge_e": -0.95}], "angles_degrees": {"O–Ba–O": [69, 132, 133, 134]}, "centre's_charge_e": {"intrinsic": 1.89, "Bader": 1.71}, "dipole_moment_D": 0.07, "highest_filled_level_eV": -6.22, "orbital_gap_eV": 5.18, "zero_point_energy_kJ_per_mol": 1475.8, "entropy_at_298_K_J_per_mol_K": 861, "strongest_harmonic_infrared_bands_[cm⁻¹,km/mol]": [[1472, 533], [1489, 806], [1559, 894], [1634, 1450], [3117, 353]], "atoms_Å": "Ba 0.000 0.000 0.000; C -3.304 3.788 -1.362; C -4.021 2.435 -1.333; C -4.687 2.244 0.031; C -5.090 2.415 -2.417; C -2.948 1.346 -1.478; O -2.059 1.347 -0.584; C -3.007 0.442 -2.551; C -2.102 -0.599 -2.811; C -2.304 -1.503 -4.036; C -2.440 -2.940 -3.527; C -3.523 -1.156 -4.880; C -1.047 -1.388 -4.902; O -1.095 -0.874 -2.103; H -4.022 4.595 -1.195; H -2.825 3.956 -2.330; H -2.541 3.835 -0.587; H -3.944 2.267 0.828; H -5.414 3.040 0.207; H -5.214 1.288 0.078; H -5.807 3.219 -2.233; H -5.644 1.474 -2.424; H -4.666 2.573 -3.410; H -3.823 0.560 -3.241; H -3.335 -3.054 -2.911; H -2.519 -3.630 -4.371; H -1.573 -3.219 -2.929; H -4.451 -1.246 -4.311; H -3.587 -1.847 -5.725; H -3.463 -0.145 -5.286; H -1.117 -2.067 -5.755; H -0.159 -1.644 -4.325; H -0.929 -0.373 -5.287; C 1.275 -3.511 3.613; C 1.625 -2.102 4.097; C 0.471 -1.554 4.940; C 2.881 -2.168 4.956; C 1.751 -1.208 2.855; O 0.720 -1.148 2.131; C 2.953 -0.530 2.597; C 3.212 0.319 1.509; C 4.587 0.989 1.370; C 5.173 0.554 0.025; C 4.359 2.502 1.357; C 5.572 0.643 2.478; O 2.385 0.595 0.598; H 1.109 -4.170 4.469; H 0.371 -3.495 3.005; H 2.086 -3.932 3.015; H 0.300 -2.199 5.805; H 0.696 -0.549 5.306; H -0.446 -1.508 4.352; H 3.159 -1.187 5.345; H 2.700 -2.823 5.811; H 3.730 -2.573 4.403; H 3.752 -0.675 3.301; H 5.355 -0.524 0.007; H 6.126 1.060 -0.149; H 4.493 0.802 -0.790; H 3.947 2.844 2.310; H 3.666 2.780 0.564; H 5.305 3.022 1.192; H 5.207 0.955 3.458; H 6.516 1.161 2.297; H 5.784 -0.428 2.513"}}, {"species": "Ba(thd)", "name": "(2,2,6,6-tetramethyl-3,5-heptanedionato)barium", "formula": "C11H19BaO2", "spin": "doublet", "⟨S²⟩_in_ωB97M-V": 0.75, "starts_relaxed": {"by the learned potential": 36, "by DFT, until clearly higher": 2}, "in_PBE0-D3(BJ)": {"bonds_to_the_centre": [{"ligand": "thd", "count": 1, "binds": "by 2 of its 2 possible donor atoms", "distances_Å": {"Ba–O": [2.44, 2.44]}, "sum_of_those_bonds'_orders": 0.29, "ligand's_intrinsic_charge_e": -0.98}], "angles_degrees": {"O–Ba–O": [70]}, "centre's_charge_e": {"intrinsic": 0.98, "Bader": 0.84}, "centre's_intrinsic_spin_population": 0.96, "dipole_moment_D": 1.64, "highest_filled_level_eV": -2.95, "orbital_gap_eV": 1.6, "zero_point_energy_kJ_per_mol": 738.4, "entropy_at_298_K_J_per_mol_K": 550, "strongest_harmonic_infrared_bands_[cm⁻¹,km/mol]": [[1448, 205], [1563, 456], [1633, 775], [3047, 144], [3120, 148]], "atoms_Å": "Ba 0.000 0.000 0.000; C -2.386 3.251 -3.145; C -2.198 3.885 -1.764; C -3.383 4.792 -1.464; C -0.912 4.716 -1.757; C -2.013 2.745 -0.758; O -1.033 1.977 -0.987; C -2.891 2.600 0.324; C -2.815 1.597 1.299; C -3.836 1.539 2.438; C -4.884 2.643 2.390; C -4.535 0.179 2.360; C -3.062 1.638 3.755; O -1.933 0.690 1.319; H -1.544 2.606 -3.392; H -3.300 2.654 -3.182; H -2.461 4.033 -3.905; H -3.283 5.284 -0.494; H -4.328 4.246 -1.479; H -3.441 5.573 -2.225; H -0.978 5.507 -2.508; H -0.754 5.186 -0.783; H -0.048 4.093 -1.983; H -3.687 3.316 0.413; H -4.434 3.635 2.463; H -5.479 2.600 1.475; H -5.568 2.528 3.233; H -5.101 0.082 1.430; H -3.808 -0.631 2.406; H -5.232 0.071 3.193; H -3.750 1.539 4.598; H -2.557 2.603 3.841; H -2.313 0.851 3.823"}}, {"species": "thd", "name": "the neutral radical of the 2,2,6,6-tetramethyl-3,5-heptanedionato ligand", "formula": "C11H19O2", "smiles": "CC(C)(C)C(=O)C=C([O])C(C)(C)C", "spin": "doublet", "⟨S²⟩_in_ωB97M-V": 0.768}], "run_times": ["search over shapes, conformers and spins, with the learned potential OrbMol-v2, 3 runs (32 to 65 atoms): 128 to 610 s each on 4 vCPUs (AMD EPYC, Intel Xeon).", "PBE0-D3(BJ) relaxations and vibrations, in the DFT code (65 atoms): 95 s on one H200.", "single points in four functionals, with PBE0's charges and bond orders, in the DFT code (65 atoms): 55 s on one H200.", "PBE0-D3(BJ) relaxations and vibrations, in the DFT code, 2 runs (32 to 33 atoms): 229 to 1,622 s each on 16 vCPUs (AMD EPYC).", "single points in four functionals, with PBE0's charges and bond orders, in the DFT code, 2 runs (32 to 33 atoms): 104 to 871 s each on 16 vCPUs (AMD EPYC).", "PBE0 single points without and with spin–orbit coupling, in the DFT code (65 atoms): 51 s on 32 vCPUs (AMD EPYC).", "PBE0 single points without and with spin–orbit coupling, in the DFT code (33 atoms): 350 s on 16 vCPUs (AMD EPYC).", "PBE0 single points without and with spin–orbit coupling, in the DFT code (32 atoms): 446 s on 8 vCPUs (AMD EPYC).", "PBE0-D3(BJ) single points of the two unrelaxed fragments, in the DFT code (33 atoms): 40 s on 32 vCPUs (AMD EPYC)."]}